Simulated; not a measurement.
{"formula": "LaNdS2F2", "space_group": "P4mm", "property": "band gap", "method": {"name": "HSE06, without phonons or spin–orbit coupling", "program": "our DFT code", "known_error": "In our tests on six semiconductors with 4f electrons in the core, HSE06's gap was narrower than the measured one, mostly an edge of absorption, by 0.35 eV on average and by up to 0.6."}, "notes": ["Real 4f levels can lie within the gap, and absorb light below it.", "The remaining notes are on the crystal's structure and ground state.", "Nd is calculated as trivalent, with its 4f electrons held in the core, so their moment and levels are left out. Its PAW file is pslibrary's, regenerated with an added f projector that was set by agreement with VASP."], "structure": {"cell": {"a": 4.001, "c": 6.955}, "sites": [["La", "1a", 0, 0, 0], ["Nd", "1b", 0.5, 0.5, 0.4582], ["S", "1a", 0, 0, 0.5758], ["S", "1b", 0.5, 0.5, 0.876], ["F", "2c", 0.5, 0, 0.2323]], "relaxed_in": "r²SCAN", "starting_structure": "a calculated one from the Open Quantum Materials Database"}, "values": {"band_gap_eV": 2.28, "gap_type": "direct", "valence_top_at": "Γ", "conduction_bottom_at": "Γ", "least_direct_gap_eV": 2.28}, "ground_state": {"method": "r²SCAN", "program": "our DFT code", "energy_above_hull_meV_per_atom": 6, "band_gap_eV": 1.81, "magnetic_order_without_4f_moments": "none"}, "run_times": {"this_property": ["Our DFT code, HSE06 single point with band energies (6 atoms, 108 k-points, bands at 1 k-point): 31 s on 16 vCPUs (Intel Xeon)."]}}